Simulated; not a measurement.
{"formula": "Pd5Sb2Se2", "space_group": "C2/m", "property": "band gap", "method": {"name": "HSE06, without phonons or spin–orbit coupling, but for the values that name the coupling", "program": "dft", "known_error": "In our tests HSE06 closed several narrow gaps, of up to 0.3 eV, and an optical one of 0.75 eV. A zero can also be false where the real crystal has a lower symmetry."}, "notes": ["The calculation keeps the crystal's symmetry, so it could miss a gap that needs orbitals or charges to order, or atoms to pair."], "structure": {"cell": {"a": 12.934, "b": 4.004, "c": 8.406, "beta": 124.11}, "sites": [["Pd", "2a", 0, 0, 0], ["Pd", "4i", 0.0963, 0, 0.766], ["Pd", "4i", 0.4059, 0, 0.7086], ["Sb", "4i", 0.3483, 0, 0.976], ["Se", "4i", 0.1392, 0, 0.5064]], "relaxed_in": "r²SCAN", "starting_structure": "a calculated one from the Alexandria database"}, "values": {"band_gap_eV": 0.0, "band_gap_with_spin_orbit_eV": 0.0}, "ground_state": {"method": "r²SCAN", "program": "dft", "energy_above_hull_meV_per_atom": 120, "band_gap_eV": 0.0, "band_gap_with_spin_orbit_eV": 0.0, "magnetic_order": "none"}, "notes_on_the_results": {"notes": ["When HSE06 is made self-consistent with spin–orbit coupling, there is still no gap."]}, "run_times": {"this_property": ["HSE06 single point with band energies (9 atoms, 108 k-points, bands at 11 k-points): 22 s on 16 vCPUs (AMD EPYC).", "HSE06 single point (9 atoms, 108 k-points): 15 s on 16 vCPUs (AMD EPYC).", "r²SCAN+SOC single point with band energies (9 atoms, 160 k-points, with a search for the band edges over many further k-points): 22 s on 16 vCPUs (AMD EPYC).", "HSE06+SOC single point with band energies (9 atoms, 108 k-points, bands at 5 k-points): 5.1 min on 32 vCPUs (Intel Xeon).", "Together these used 3.0 vCPU-hours."]}}